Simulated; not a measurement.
{"formula": "Mg4PdSn3", "space_group": "P4/mmm", "property": "orbital make-up of the electronic states", "method": {"name": "r²SCAN, with Löwdin's projections of the states", "program": "our DFT code", "known_error": "In our tests on 61 crystals, our DFT code and VASP agreed within 0.05 eV on a centre and 1 point on a share nine times in ten, but another choice of orbitals often changes a share by 10 to 60% of itself, and typically moves a centre by 0.1 eV, or by 0.3 for an early metal's d and 0.7 for a metal's p."}, "notes": ["Our DFT code projects the states on free atoms' orbitals, made orthogonal by Löwdin's method, and our own script averages over energy, so counts and shares are approximate.", "A shell's centre is the mean energy of the middle 80% of its filled states, over all its element's atoms, and its marks are the means around their 10% and 90% points. Its count includes its share of the bonds, so a formally empty shell has one too.", "Energies are from the Fermi level, and states are counted down to −12 eV, or −17 for Sn 5s and Sn 5p. A shell may have gaps between its marks, so its centre is a mean and needn't be a level. Weight in a distant band can pull a mark far out, and the centre too.", "Densities of states are of both spins, and are converged to about 5%, except beside narrow peaks and in dips. Those at the Fermi level are averaged over about 0.1 eV, so beside a steep edge they take in its tail.", "These states are calculated without spin–orbit coupling, which would split Sn 5p.", "The remaining notes are on the crystal's structure and ground state.", "r²SCAN puts grey tin, the reference for Sn, about 0.1 eV per atom too far below white tin, the metal (against the real difference in Mehl et al., arXiv:2010.07168). So a metal's formation energy can be about 0.1 eV too high for each Sn atom, as our fit to measured intermetallics also finds, with a wide scatter. That changes its energy above the hull only where elemental Sn is a competing phase."], "caution": "Some of these results are doubtful; see the notes after them.", "structure": {"cell": {"a": 3.274, "c": 15.95}, "sites": [["Mg", "2g", 0, 0, 0.0941], ["Mg", "2g", 0, 0, 0.3647], ["Pd", "1c", 0.5, 0.5, 0], ["Sn", "1d", 0.5, 0.5, 0.5], ["Sn", "2h", 0.5, 0.5, 0.2303]], "relaxed_in": "r²SCAN", "starting_structure": "a calculated one from the Alexandria database"}, "values": {"filled_shells": {"Pd 4d": {"electrons_per_atom": 9.7, "centre_eV": -3.23, "lower_mark_eV": -4.3, "upper_mark_eV": -2.2}, "Sn 5s": {"electrons_per_atom": 1.7, "centre_eV": -7.19, "lower_mark_eV": -9.9, "upper_mark_eV": -2.1}, "Sn 5p": {"electrons_per_atom": 3.3, "centre_eV": -3.11, "lower_mark_eV": -6.9, "upper_mark_eV": -0.7}}, "states_at_the_fermi_level_per_eV_per_atom": 0.32, "mean_states_per_eV_per_atom_in_ranges_from_the_fermi_level": {"−1.5 to 0 eV": 0.35, "−0.3 to 0 eV": 0.34, "0 to 0.3 eV": 0.32, "0 to 1.5 eV": 0.38}, "shares_at_the_fermi_level_percent": {"Sn 5p": 47, "Sn 5s": 9, "Pd 4d": 3, "the rest": 41}, "states_at_the_fermi_level_per_eV_per_atom_of_its_element": {"Pd 4d": 0.085, "Sn 5s": 0.078, "Sn 5p": 0.4}}, "ground_state": {"method": "r²SCAN", "program": "our DFT code", "energy_above_hull_meV_per_atom": 113, "magnetic_order": "none"}, "notes_on_the_results": {"notes": ["Within 1.5 eV of the Fermi level the density of states, per eV and atom and averaged over about 0.1 eV, is highest (0.42) at +1.25 eV. Within 1.5 eV of the Fermi level it is lowest (0.31) at +0.05 eV.", "The rest of the states lies in shells that aren't named, such as most elements' outer s, or in no orbital, as between the atoms. At the Fermi level it is so large that the named shells are a poor description. Most metals' empty p shells aren't projected on, so their neighbours' counts and shares take in part of that weight.", "The remaining notes are on the crystal's structure and ground state.", "The crystal's relaxation moved far from the starting structure."]}, "run_times": {"this_property": ["Our DFT code, r²SCAN single point with density of states (8 atoms, 363 k-points, 2,000-point k-mesh for the density of states): 12 s on 16 vCPUs (Intel Xeon)."]}}